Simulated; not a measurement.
{"formula": "MgZn7O8", "space_group": "Cm", "property": "pair of antisites", "of": {"defect": "Mg and Zn on each other's sites", "charge": 0}, "method": {"name": "r²SCAN supercell, relaxed in a fixed cell", "program": "dft", "known_error": "It wasn't checked against measurement; in seven tests a larger cell changed it by up to 0.34 eV, and may change it by more where the two atoms aren't neighbours or leave their sites."}, "notes": ["Two nearby atoms of unlike elements, from among Mg and Zn, were exchanged in a supercell of 64 atoms that repeats every 10.0 Å, and all atoms were relaxed in the fixed cell.", "Only the neutral defect was calculated, though in a crystal with a gap a charged one may cost less.", "An element's sites are numbered in the order in which the structure lists them.", "The remaining notes are on the crystal's structure and ground state.", "The gap of an oxide of Zn, Cd, In or tetravalent Sn in r²SCAN is often half the real one."], "values": {"energy_to_exchange_two_nearby_atoms_eV": 0.0}, "structure": {"cell": {"a": 10.398, "b": 6.478, "c": 7.649, "beta": 132.82}, "sites": [["Mg", "2a", 0, 0, 0], ["Zn", "2a", 0.0854, 0, 0.6678], ["Zn", "2a", 0.5023, 0, 0.0019], ["Zn", "2a", 0.5832, 0, 0.6656], ["Zn", "4b", 0.2499, 0.2514, 0.4994], ["Zn", "4b", 0.3349, 0.2482, 0.167], ["O", "2a", 0.1894, 0, 0.9999], ["O", "2a", 0.2754, 0, 0.6672], ["O", "2a", 0.6926, 0, 0.0006], ["O", "2a", 0.775, 0, 0.6682], ["O", "4b", 0.0245, 0.2493, 0.166], ["O", "4b", 0.441, 0.2505, 0.5001]], "relaxed_in": "r²SCAN", "starting_structure": "an ordered model of a disordered alloy, made by putting other elements into a structure from the Materials Project or the Crystallography Open Database and relaxing it with the learned potential PET-OMat"}, "ground_state": {"method": "r²SCAN", "program": "dft", "energy_above_hull_meV_per_atom": 12, "magnetic_order": "none"}, "notes_on_the_results": {"notes": ["The cheapest pair is Mg–Zn3 (3.20 Å), whose exchange takes 0.00 eV.", "The mean distance to the atoms that were nearest to each site goes from 1.96 to 1.97 Å with Zn on Mg's site (4 O) and from 1.97 to 1.96 Å with Mg on Zn3's site (4 O).", "The crystal's gap in r²SCAN is 1.54 eV, and the swap leaves no level deep in it, and no free electrons or holes.", "A learned potential (PET-OMat) gave DFT its first guesses, and found no other low minimum by pushing the atoms around this pair, leaving aside any in which it goes back. Also relaxed: Mg–Zn1 (3.21 Å), at the same energy; Mg–Zn5 (3.21 Å), at the same energy; Mg–Zn5 (3.20 Å), at the same energy; Mg–Zn4 (3.24 Å), at the same energy; Mg–Zn2 (3.24 Å), at the same energy."]}, "run_times": {"this_property": ["The learned potential PET-OMat, relaxations of a supercell with an antisite pair (64 atoms, 6 defect positions): 26 s on 16 vCPUs (AMD EPYC).", "r²SCAN relaxation in a fixed cell, 7 runs (64 atoms, 2×2×2 k-mesh, 4 steps): 16 to 34 s each on 16 vCPUs (AMD EPYC), summing to 2.7 min.", "r²SCAN single point, 18 runs (64 atoms): from 20 s (2×2×2 k-mesh, spin-polarised) to 42 s (3×3×3 k-mesh) on 16 vCPUs (AMD EPYC), summing to 9.0 min.", "r²SCAN single point, 2 runs (16 atoms): 9 s (32 k-points) and 18 s (108 k-points) on 4 vCPUs (AMD EPYC).", "Together these used 3.3 vCPU-hours.", "Its runs, timed or not, include those on the perfect crystal."]}}